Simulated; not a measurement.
{"formula": "Ag2SnGeBr6", "space_group": "R3", "property": "refractive index and optical absorption", "method": {"name": "r²SCAN+rVV10 by independent particles, moved to HSE06's gap, without excitons, local fields, phonons or spin–orbit coupling", "program": "dft", "known_error": "In our tests on 54 crystals with direct gaps over 1.2 eV, it missed the refractive index measured below the gap by 3% on average, while Abbe numbers were about a quarter too high, and absorption near the edge was often only half the measured."}, "notes": ["The onsets share the error of HSE06's gap. In our tests on 80 compounds of Cu or Ag, HSE06 missed the measured gap by 0.35 eV on average, and was usually too narrow.", "If this is a halide perovskite, its gap with the coupling is far too narrow: in our tests by 0.5 eV with germanium, and in static cubic cells by 1.1 to 2.1 with tin and 1.5 with lead.", "Coordinates of k are in the reciprocal axes of the conventional cell.", "The remaining notes are on the crystal's structure and ground state.", "r²SCAN+rVV10 puts Cu's and Ag's filled d levels too high, so such a compound's gap is typically 1 to 2 eV too narrow, and can close."], "caution": "Some of these results are doubtful; see the notes after them.", "values": {"refractive_index_at_long_wavelengths": 2.25, "electronic_permittivity": 5.05, "refractive_index_at_589_nm": 2.4, "refractive_index_at_589_nm_by_polarisation": {"across c": 2.41, "along c": 2.38}, "birefringence_at_long_wavelengths": 0.018, "birefringence_at_589_nm": 0.027, "abbe_number": 9.9, "onset_of_direct_absorption_at_1_per_μm_eV": 3.08, "onset_above_band_gap_eV": 0.13, "onset_of_direct_absorption_at_10_per_μm_eV": 3.33, "direct_absorption_at_589_nm_per_μm": 0, "efficiency_of_an_ideal_solar_cell_0.5_μm_thick_by_direct_absorption_percent": 3.5}, "structure": {"cell": {"a": 7.273, "c": 19.848}, "sites": [["Ag", "3a", 0, 0, 0], ["Ag", "3a", 0, 0, 0.4842], ["Sn", "3a", 0, 0, 0.1812], ["Ge", "3a", 0, 0, 0.6692], ["Br", "9b", 0.0038, 0.3097, 0.0956], ["Br", "9b", 0.0224, 0.6299, 0.2612]], "relaxed_in": "r²SCAN+rVV10", "starting_structure": "a calculated one from the Alexandria database"}, "ground_state": {"method": "r²SCAN+rVV10", "program": "dft", "energy_above_hull_meV_per_atom": 37, "magnetic_order": "none"}, "notes_on_the_results": {"notes": ["Every transition is moved up by 0.48 eV, which makes the least direct gap 3.08 eV, as in HSE06. The band gap in HSE06 is 2.95 eV, and without phonons nothing is absorbed between the two.", "The transition across r²SCAN+rVV10's least direct gap, at a point near k = (0.01, 0.09, 0.05), is allowed: its Kane energy 2|p|²/m is 1.07 eV, as a mean over polarisations (1.6 across c and 0.10 along c). Another strong transition lies only 0.09 eV higher, and isn't counted.", "The polarisations' onsets lie close together: their spread, from where one reaches 1 per μm to where all do, is 0.05 eV.", "Up to 10 eV, the mean ε₂, smoothed by 0.1 eV, has a peak of 6.7 at 5.7 eV.", "Sunlight (AM1.5G) offers 2.1 mA/cm² above the band gap of 2.95 eV, of which a film 500 nm thick on a mirror, with no reflection at its front, absorbs 1.4 by direct transitions. With only the radiative loss of a perfect absorber with that gap, a film's efficiency would be 3.5%.", "Spin–orbit coupling, which is left out, narrows the least direct gap by 0.19 eV, and may move the onsets by as much."]}, "run_times": {"this_property": ["HSE06 single point with band energies (10 atoms, 50 k-points, bands at 3 k-points): 29 s on 16 vCPUs (AMD EPYC).", "r²SCAN+rVV10 single point with independent-particle optics (10 atoms, 4×4×4 k-mesh, 108 bands, k·p interpolation between the k-points): 73 s on 4 vCPUs (Intel Xeon).", "r²SCAN+rVV10 single point with independent-particle optics (10 atoms, 4×4×4 k-mesh, 1 k-point for the optics, 23 empty bands): 70 s on 4 vCPUs (Intel Xeon).", "Together these used 17 vCPU-minutes."]}}